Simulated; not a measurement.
{"formula": "PrCo2Ga8", "space_group": "Pbam", "property": "orbital make-up of the electronic states", "method": {"name": "r²SCAN, with Löwdin's projections of the states", "program": "our DFT code", "known_error": "In our tests on 61 crystals, our DFT code and VASP agreed within 0.05 eV on a centre and 1 point on a share nine times in ten, but another choice of orbitals often changes a share by 10 to 60% of itself, and typically moves a centre by 0.1 eV, or by 0.3 for an early metal's d and 0.7 for a metal's p."}, "notes": ["Our DFT code projects the states on free atoms' orbitals, made orthogonal by Löwdin's method, and our own script averages over energy, so counts and shares are approximate.", "A shell's centre is the mean energy of the middle 80% of its filled states, over all its element's atoms, and its marks are the means around their 10% and 90% points. Its count includes its share of the bonds, so a formally empty shell has one too.", "Energies are from the Fermi level, and states are counted down to −12 eV, or −17 for Pr 5d, Ga 4s and Ga 4p. A shell may have gaps between its marks, so its centre is a mean and needn't be a level. Weight in a distant band can pull a mark far out, and the centre too.", "Densities of states are of both spins, and are converged to about 5%, except beside narrow peaks and in dips. Those at the Fermi level are averaged over about 0.1 eV, so beside a steep edge they take in its tail.", "The rest of the states lies in shells that aren't named, such as most elements' outer s, or in no orbital, as between the atoms. Most metals' empty p shells aren't projected on, so their neighbours' counts and shares take in part of that weight.", "The d shell of Pr is wide enough to take in part of the neighbours' states, so its weight in the filled states and at the Fermi level can be too high.", "The remaining notes are on the crystal's structure and ground state.", "Pr is calculated as trivalent, with its 4f electrons held in the core, so their moment and levels are left out. Its PAW file is pslibrary's, regenerated with an added f projector that was set by agreement with VASP.", "r²SCAN puts the magnetic metals Cr, Fe and Co too low in energy beside many of their compounds, so one that has been made can seem unstable, most of all where that element is among its competing phases."], "structure": {"cell": {"a": 12.307, "b": 14.273, "c": 4.02}, "sites": [["Pr", "4g", 0.157, 0.1801, 0], ["Co", "4g", 0.035, 0.5953, 0], ["Co", "4g", 0.1541, 0.9039, 0], ["Ga", "2a", 0, 0, 0], ["Ga", "2d", 0, 0.5, 0.5], ["Ga", "4g", 0.099, 0.7468, 0], ["Ga", "4g", 0.1587, 0.4558, 0], ["Ga", "4h", 0.0252, 0.8679, 0.5], ["Ga", "4h", 0.0481, 0.3201, 0.5], ["Ga", "4h", 0.1621, 0.6204, 0.5], ["Ga", "4h", 0.1716, 0.0084, 0.5], ["Ga", "4h", 0.239, 0.8258, 0.5]], "relaxed_in": "r²SCAN", "starting_structure": "a calculated one from the Materials Project"}, "values": {"filled_shells": {"Pr 5d": {"electrons_per_atom": 2.4, "centre_eV": -3.41, "lower_mark_eV": -7.6, "upper_mark_eV": -0.9}, "Co 3d": {"electrons_per_atom": 8.0, "centre_eV": -2.14, "lower_mark_eV": -3.8, "upper_mark_eV": -1.0}, "Ga 4s": {"electrons_per_atom": 1.0, "centre_eV": -6.93, "lower_mark_eV": -10.8, "upper_mark_eV": -2.9}, "Ga 4p": {"electrons_per_atom": 2.1, "centre_eV": -4.33, "lower_mark_eV": -9.4, "upper_mark_eV": -1.2}}, "states_at_the_fermi_level_per_eV_per_atom": 0.31, "mean_states_per_eV_per_atom_in_ranges_from_the_fermi_level": {"−1.5 to 0 eV": 0.44, "−0.3 to 0 eV": 0.23, "0 to 0.3 eV": 0.3, "0 to 1.5 eV": 0.46}, "shares_at_the_fermi_level_percent": {"Co 3d": 39, "Ga 4p": 34, "Pr 5d": 12, "Ga 4s": 12, "the rest": 4}, "states_at_the_fermi_level_per_eV_per_atom_of_its_element": {"Pr 5d": 0.4, "Co 3d": 0.67, "Ga 4s": 0.05, "Ga 4p": 0.14}}, "ground_state": {"method": "r²SCAN", "program": "our DFT code", "energy_above_hull_meV_per_atom": 25, "magnetic_order_without_4f_moments": "none"}, "notes_on_the_results": {"notes": ["Within 1.5 eV of the Fermi level the density of states, per eV and atom and averaged over about 0.1 eV, is highest (0.72) at −1.45 eV. Within 1.5 eV of the Fermi level it is lowest (0.15) at −0.30 eV."]}, "run_times": {"this_property": ["Our DFT code, r²SCAN single point with density of states (44 atoms, 81 k-points, 480-point k-mesh for the density of states): 10 min on 16 vCPUs (Intel Xeon)."]}}